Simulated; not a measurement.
{"formula": "Ba4Ge2O", "space_group": "P2_1/m", "property": "Bader charges", "method": {"name": "r²SCAN, with Bader's analysis of the density", "program": "our DFT code", "known_error": "In our tests on over 100 crystals, our DFT code's and VASP's mean charges of an element differed by 0.01 e in the median, and by about 0.3 e at most, in perchlorates, where our DFT code's match a calculation with all the electrons."}, "notes": ["A Bader charge is not an oxidation state: in a salt it's usually smaller, and in an alloy it also counts how the atoms share the space.", "Our own script averages the atoms' charges, and gives any maximum of the density on a bond between two like atoms of a non-metal or metalloid to those atoms.", "Electrons between the atoms, as in an electride, count as an atom's unless the density has a maximum there."], "caution": "The crystal's structure or ground state is in some doubt; see the notes after the results.", "values": {"mean_charges_e": {"Ba": 1.18, "Ge": -1.64, "O": -1.45}, "mean_basin_volumes_Å3": {"Ba": 33.1, "Ge": 46.8, "O": 17.9}}, "structure": {"cell": {"a": 7.909, "b": 7.438, "c": 8.542, "beta": 103.99}, "sites": [["Ba", "2e", 0.0587, 0.25, 0.3841], ["Ba", "2e", 0.5886, 0.25, 0.465], ["Ba", "4f", 0.2726, 0.501, 0.0637], ["Ge", "2e", 0.0084, 0.25, 0.7674], ["Ge", "2e", 0.3407, 0.25, 0.7454], ["O", "2e", 0.3155, 0.25, 0.259]], "relaxed_in": "r²SCAN", "starting_structure": "a calculated one from the Alexandria database"}, "ground_state": {"method": "r²SCAN", "program": "our DFT code", "energy_above_hull_meV_per_atom": 106, "magnetic_order": "none"}, "notes_on_the_results": {"notes": ["The remaining notes are on the crystal's structure and ground state.", "The ground state's bands, in r²SCAN, touch or overlap only slightly, and that functional can close a real gap."]}, "run_times": {"this_property": ["Our DFT code, r²SCAN single point with Bader charges (14 atoms, 200 k-points): 36 s on 16 vCPUs (AMD EPYC)."]}}